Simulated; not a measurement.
{"formula": "BaSr2As6", "space_group": "Cmmm", "property": "electric field gradients and quadrupole couplings", "method": {"name": "r²SCAN+rVV10", "program": "dft", "known_error": "In our tests on 74 crystals, 83 quadrupole couplings of various elements lay typically 10% from the measured ones, and within 25% four times in five, though small ones can be far off."}, "notes": ["The gradients are for atoms at rest. Vzz is the tensor's principal value of largest size. A coupling is the size of eQVzz/h, for the isotope's tabulated quadrupole moment Q (Stone, IAEA, INDC(NDS)-0833, 2021). A site's number counts its element's sites in the structure's order."], "caution": "Some of these results are doubtful; see the notes after them.", "structure": {"cell": {"a": 8.176, "b": 13.81, "c": 4.307}, "sites": [["Ba", "2a", 0, 0, 0], ["Sr", "4i", 0, 0.3253, 0], ["As", "4h", 0.3453, 0, 0.5], ["As", "8q", 0.2024, 0.1655, 0.5]], "relaxed_in": "r²SCAN+rVV10", "starting_structure": "a calculated one from the Alexandria database"}, "values": {"sites": {"Ba": {"Vzz_1e21_V_per_m2": 5.76, "asymmetry": 0.28, "isotope": "137Ba", "quadrupole_coupling_size_MHz": 32.9, "highest_NQR_line_MHz": 16.6}, "Sr": {"Vzz_1e21_V_per_m2": 3.34, "asymmetry": 0.38, "isotope": "87Sr", "quadrupole_coupling_size_MHz": 24.6, "highest_NQR_line_MHz": 4.05}, "As1": {"Vzz_1e21_V_per_m2": -21.1, "asymmetry": 0.02, "Vzz_axis": "along c", "isotope": "75As", "quadrupole_coupling_size_MHz": 159, "highest_NQR_line_MHz": 79.4}, "As2": {"Vzz_1e21_V_per_m2": 23.4, "asymmetry": 0.56, "Vzz_axis": "at 31° to its shortest bond (to As)", "isotope": "75As", "quadrupole_coupling_size_MHz": 176, "highest_NQR_line_MHz": 92.3}}}, "ground_state": {"method": "r²SCAN+rVV10", "program": "dft", "energy_above_hull_meV_per_atom": 117, "magnetic_order": "none"}, "notes_on_the_results": {"notes": ["By Löwdin's projections, As1's p orbital along the axis of Vzz holds 1.38 electrons, and the two across it 1.01 each on average; As2's p orbital along the axis of Vzz holds 0.91 electrons, and the two across it 1.31 each on average. These counts move charge from anions to cations, so they compare only between sites with like neighbours, and to about 0.03 electron. In our tests such counts followed large changes of a gradient, but not always those of about 10%.", "At Ba and Sr, a coarser mesh of k-points may change the gradient by up to a quarter, or by 0.04 × 10²¹ V/m² where it is small.", "The remaining notes are on the crystal's structure and ground state.", "The crystal's relaxation began in space group P2/m with 9 atoms in the primitive cell, and ended within 0.03 Å of the higher symmetry of space group Cmmm."]}, "run_times": {"this_property": ["r²SCAN+rVV10 single point with electric field gradients, 2 runs (9 atoms): 36 s (792 k-points) and 77 s (1,600 k-points) on 16 vCPUs (Intel Xeon).", "r²SCAN+rVV10 single point (9 atoms, 360 k-points): 35 s on 16 vCPUs (Intel Xeon).", "Together these used 39 vCPU-minutes."]}}